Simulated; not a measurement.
{"formula": "ZnSe", "space_group": "P6_3mc", "property": "spin–orbit splittings at the band edges", "method": {"name": "r²SCAN with spin–orbit coupling", "program": "dft", "known_error": "In our tests on 11 semiconductors with no atom heavier than tellurium, r²SCAN's split-off energies were typically 5% under the measured ones (in Carrier and Wei, arXiv:cond-mat/0403409), while its gaps are usually too narrow, and its spin splittings have had only one test against measurement (Sakano et al., arXiv:1205.3005)."}, "notes": ["The bands, and so the gap, were made self-consistent with spin–orbit coupling, with no atom moved.", "The remaining notes are on the crystal's structure and ground state.", "A crystal with this formula and space group has been made, but this one began from another, predicted structure, and needn't have the same arrangement of atoms.", "The gap in r²SCAN is typically 20 to 30% too narrow, by our tests."], "caution": "Some of these results are doubtful; see the notes after them.", "structure": {"cell": {"a": 4.005, "c": 32.732}, "sites": [["Zn", "2a", 0, 0, 0], ["Zn", "2a", 0, 0, 0.2003], ["Zn", "2b", "1/3", "2/3", 0.1001], ["Zn", "2b", "1/3", "2/3", 0.4001], ["Zn", "2b", "1/3", "2/3", 0.8002], ["Se", "2a", 0, 0, 0.075], ["Se", "2a", 0, 0, 0.2752], ["Se", "2b", "1/3", "2/3", 0.1752], ["Se", "2b", "1/3", "2/3", 0.475], ["Se", "2b", "1/3", "2/3", 0.8751]], "relaxed_in": "r²SCAN", "starting_structure": "a guess, made by putting other elements into another crystal's structure, and relaxing or resizing it with learned potentials"}, "values": {"r²SCAN_gap_without_the_coupling_eV": 1.88, "r²SCAN_gap_with_the_coupling_eV": 1.76, "valence_top_at": "Γ", "conduction_bottom_at": "Γ", "valence_spin_splitting_meV": 0, "valence_spin_splitting_coefficient_α_eV_Å": "under 0.05", "conduction_spin_splitting_meV": 0, "conduction_spin_splitting_coefficient_α_eV_Å": "under 0.05"}, "measured": ["Measured on ZnSe (cubic, F-43m): band gap 2.67 eV (300 K).", "Measured on ZnSe (F-43m): band gap 2.82 eV.", "Measured on ZnSe (F-43m): band gap 2.67 eV (300 K, direct)."], "ground_state": {"method": "r²SCAN", "program": "dft", "energy_above_hull_meV_per_atom": 0, "magnetic_order": "none"}, "notes_on_the_results": {"notes": ["Without the coupling, the valence edge at Γ has three levels within 17 meV. With it, the second pair of levels there lies 11 meV lower than the first, and the third 96 meV lower. The closest fit to one threefold level has a split-off energy of 90 meV. That doesn't count as a value, since without the coupling another level lies only 77 meV beyond them, and may be among those pairs.", "Without the coupling, the conduction edge isn't a threefold level that lies clear of the other bands, so it gets no split-off energy.", "Spins at the valence edge: the band's two branches lie within 1 meV of each other. Near Γ they have no splitting that is linear in k, or one with a coefficient under 0.05 eV Å.", "Spins at the conduction edge: the band's two branches lie within 1 meV of each other. Near Γ they have no splitting that is linear in k, or one with a coefficient under 0.05 eV Å. The fit gives about 0.007, which is too small to be resolved here."]}, "run_times": {"this_property": ["r²SCAN+SOC single point with band energies (20 atoms, 36 k-points, with a search for the band edges over many further k-points): 78 s on 16 vCPUs (AMD EPYC)."]}}